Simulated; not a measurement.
{"subject": "A step of wet etching: the Ge–Ge bond of GeH₂(GeH₃)–GeH₃, attacked in water by HF₂⁻ with NH₄⁺, with 3 further water molecules", "context": "The cluster is a free molecule that stands for one site of germanium, with no lattice to hold it. The etchant is met in buffered HF. Clusters and etchants are crossed systematically, so this needn't be a workable etch, and one step's rate isn't a film's etch rate.", "cluster_smiles": "[GeH3][GeH2:1][GeH3:2]", "etchant_smiles": "[F-:3].F.[NH4+]", "numbered_atoms": "1 is the centre, 2 leaves it, and 3 or an atom like it attacks. Protons on N, O, S and halogens are free to move, so the names are of the starting forms.", "total_charge": 0, "method": {"search": "A learned potential (OrbMol-v2), with a correction for the solvent that we fitted to DFT, searched at random for the complexes, intermediates and saddles, with protons passing directly or by way of the other molecules. It kept only paths on which the named etchant breaks the named bond, though a water may bind the centre too, and which leave the cluster's other bonds whole. So an attack by another of the molecules, on another bond or on a capping group may be faster. Most of that search ran on a quicker network that we taught to copy the potential, which then refined the lowest. All structures are closed shells, so no path by way of radicals, or of the solid's own electrons and holes, was searched.", "structures_and_vibrations": "B3LYP-D4 in PySCF, in a C-PCM continuum of water with SMD's radii (but at least 2 Å for metals), then converged the lowest candidates, followed each saddle downhill to both its ends by relaxations in short steps, and gave the vibrations, by differences of its forces. Its basis is def2-SVP on H to F, and def2-TZVP on heavier atoms without the main groups' f functions, with diffuse functions on N, chalcogens and halogens. Every structure, vibration and energy here is from DFT or beyond. ", "energies": "Final energies are single points by PySCF, in the def2-TZVPD basis with density fitting, in SMD's continuum of water at 25 °C, with SMD18's radii for Br and I and at least 2 Å for each metal. Elements past Kr have def2's scalar-relativistic core potentials, and there is no other relativity, no spin–orbit coupling and no counterpoise correction. The second continuum is C-PCM, with 1.2 times the van der Waals radii (1.32 Å for H, and at least 2.4 Å for metals) and no surface tensions. The values in a vacuum are on the same structures. There most ions with two or more negative charges don't bind their last electrons, which only the basis holds in. CCSD(T) is a composite estimate of its basis limit in a vacuum, with ωB97M-V's solvation energy added: Hartree–Fock in quadruple zeta, MP2's correlation extrapolated from triple and quadruple zeta (both by PySCF), and Psi4's DLPNO-CCSD(T) less its local MP2 in triple zeta, with its normal cut-offs, but for a tight one on pairs and looser ones on triples. The bases are jun-cc-pV(n+d)Z for H, B to F and Al to Cl, cc-pwCVnZ for the d block, and aug-cc-pwCVnZ less its highest diffuse shell for the heavier p block, with core potentials from Cu on. The d block's outer cores and the heavier p block's d shells are correlated, and other cores are frozen. On 14 small reactions of ours, the local approximation was 0.014 eV (0.6% of their mean size) from canonical CCSD(T) on average, and at most 0.04 eV (3%), and bound every complex a little too weakly.", "charges_and_bond_orders": "Charges, Wiberg's bond orders (both in intrinsic atomic orbitals) and frontier levels are ωB97M-V's in SMD. Atoms are numbered by their lines in that point's own structure, and angles are in degrees.", "free_energies": "A free energy adds to each method's energy the zero-point and thermal terms of a rigid rotor and harmonic oscillator, with Grimme's free-rotor entropy for soft modes, at 1 mol/L. Each state is the lowest arrangement that was found for it, with no symmetry number or entropy of conformers, so values are for one bond. Changes of conformer and of hydrogen bonds, the moves of protons away from an intermediate's centre or within the reactants' and products' complexes, and a metal's uptake of water are all taken to be fast.", "barriers_and_rates": "The barrier is the largest rise in free energy along the path, from the separate reactants, their complex, or any intermediate that is reached before that rise's top. B3LYP-D4, with estimated thermal terms, judges which minima off the path are so reached. But where such a minimum seemed deep enough to raise the barrier, and its way in lay within about 30 kJ/mol of that top, ωB97M-V at 25 °C settles it for all methods. Every method's barrier is along the path that is lowest by ωB97M-V, which needn't be its own lowest. Rates are Eyring's, with no tunnelling or recrossing. The continuum is that of pure water at 25 °C at every temperature, which is a rough stand-in for a hot or concentrated bath, and its own entropy is counted in the energy. Bringing molecules together costs a gas's entropy here, so a barrier from the separate reactants probably grows too fast with temperature, by roughly 15 kJ/mol in 100 K, and these rates give no reliable activation energy."}, "known_errors": "These calculations missed their check against measurements, in every method. On 31 measured rates of molecules in water, ωB97M-V's barriers are 13 kJ/mol (17%) off on average, which is over a hundredfold in rate. It orders 49 of 53 clearly different pairs of molecules' rates rightly, but its differences are about as far off as the measured ones are large. Against 19 etch rates of Si, Ge and their compounds, each taken as one site's barrier, it's 27 kJ/mol (30%) off, and orders only 16 of 21 clear pairs rightly, so it doesn't predict selectivities. Its 22 activation energies are 30 kJ/mol (51%) too low on average. No molecule tested an oxidation, fluoride's attack on Si, or any bond of Si or Ge but Si–O, and nothing tested HfO₂, ZrO₂, a low-k film or any III–V compound but AlN. For bonds of Ge, ωB97M-V rightly makes SiGe slower than Si in TMAH, but with a barrier 40 kJ/mol (46%) too high. That of Ge in H₂O₂ is 57 (83%) too high, which wrongly makes it slower than Si there, though it really etches far faster. In our own tests, three new searches in place of the one, with an earlier and less thorough way of following them up, moved 102 barriers by 4 kJ/mol (6%) on average, 13 of them by over 10, and by at most 26. Converging and vibrating the structures again in a triple-zeta basis on every atom moved 21 smaller cases' barriers by 1.2 kJ/mol (1.4%) on average, and by at most 4. The forces leave out the grid's response. Adding it, on a finer grid, moved 34 structures' free energies by 0.3 kJ/mol on average (0.4% of a typical barrier), and by at most 3.", "separate_reactants": {"about": "The zero of every level is the cluster alone at 1 mol/L, and the etchant together with its waters at 1 mol/L, each in the continuum. That leaves out the coming together of HF₂⁻ and NH₄⁺ from a dilute bath, whose free energy is +11 kJ/mol by ωB97M-V at 1 mol/L, from three waters round each.", "cluster": {"centre": "Ge2", "centre's_charge": 0.15, "centre's_neighbours": [{"atoms": "Ge2–Ge3", "group": "GeH₃, which leaves", "length_ang": 2.437, "bond_order": 0.99, "charge": 0.28}, {"atoms": "Ge2–Ge1", "group": "GeH₃", "length_ang": 2.437, "bond_order": 0.99, "charge": 0.28, "angle_from_the_leaving_atom": 111}, {"atoms": "Ge2–H7", "group": "H", "length_ang": 1.546, "bond_order": 0.97, "charge": -0.08, "angle_from_the_leaving_atom": 110}, {"atoms": "Ge2–H8", "group": "H", "length_ang": 1.546, "bond_order": 0.97, "charge": -0.08, "angle_from_the_leaving_atom": 110}], "highest_filled_eV": -9.348, "lowest_empty_eV": 1.337}, "etchant_with_its_waters": {"molecules": "HF₂⁻ + NH₄⁺ + 3 H₂O", "highest_filled_eV": -11.541}}, "mechanism": "direct: no adduct of the new group was found to lie on the path", "lowest_path_found": [{"point": "the reactants' complex", "molecules": "Ge₃H₈ + HF₂⁻ + NH₄⁺ + 3 H₂O", "free_energy_at_25_C_kJ_per_mol": {"ωB97M-V": 25.7, "PBE0-D3(BJ)": 25.9, "r²SCAN-D4": 26.4, "LC-ωPBE-D3(BJ)": 23.8, "ωB97M-V in C-PCM": 43.6}, "energy_without_thermal_terms_by_ωB97M-V_kJ_per_mol": -29.9, "centre": "Ge2", "centre's_charge": 0.14, "centre's_neighbours": [{"atoms": "Ge2–Ge3", "group": "GeH₃, which leaves", "length_ang": 2.436, "bond_order": 0.99, "charge": 0.28}, {"atoms": "Ge2–Ge1", "group": "GeH₃", "length_ang": 2.436, "bond_order": 1.0, "charge": 0.27, "angle_from_the_leaving_atom": 111}, {"atoms": "Ge2–H13", "group": "H", "length_ang": 1.539, "bond_order": 0.96, "charge": -0.08, "angle_from_the_leaving_atom": 110}, {"atoms": "Ge2–H14", "group": "H", "length_ang": 1.547, "bond_order": 0.97, "charge": -0.07, "angle_from_the_leaving_atom": 109}]}, {"point": "held point 1", "what": "No lower saddle was found for this part, in which Ge2–F4 forms, Ge2–Ge3 breaks and H24 moves from O7 to F5. In its place this is the structure relaxed with Ge2–Ge3 held apart, from which DFT falls to the bonded side when it's let go.", "force_left_on_that_bond_eV_per_ang": 0.1, "free_energy_at_25_C_kJ_per_mol": {"ωB97M-V": 149.6, "PBE0-D3(BJ)": 155.8, "r²SCAN-D4": 151.4, "LC-ωPBE-D3(BJ)": 166.5, "ωB97M-V in C-PCM": 159.6}, "energy_without_thermal_terms_by_ωB97M-V_kJ_per_mol": 108.2, "note": "By ωB97M-V, with the thermal terms, it lies under a neighbouring minimum, and so is no barrier from that side.", "centre": "Ge2", "centre's_charge": 0.73, "centre's_neighbours": [{"atoms": "Ge2–Ge3", "group": "GeH₃, which leaves", "length_ang": 4.397, "bond_order": 0, "charge": -0.41}, {"atoms": "Ge2–Ge1", "group": "GeH₃", "length_ang": 2.439, "bond_order": 0.97, "charge": 0.27, "angle_from_the_leaving_atom": 66}, {"atoms": "Ge2–F4", "group": "F", "length_ang": 1.84, "bond_order": 0.55, "charge": -0.59, "hydrogen_bonds_accepted": 1, "angle_from_the_leaving_atom": 165}, {"atoms": "Ge2–H13", "group": "H", "length_ang": 1.539, "bond_order": 0.95, "charge": -0.08, "angle_from_the_leaving_atom": 93}, {"atoms": "Ge2–H14", "group": "H", "length_ang": 1.535, "bond_order": 0.94, "charge": -0.09, "angle_from_the_leaving_atom": 75}], "other_imaginary_modes_counted_as_real_per_cm": ["33i", "6i"]}, {"point": "intermediate 1", "what": "an intermediate with the bond broken and a new group on the centre", "molecules": "Ge₂H₅F + GeH₃⁻ + HF + NH₄⁺ + 3 H₂O", "free_energy_at_25_C_kJ_per_mol": {"ωB97M-V": 150.3, "PBE0-D3(BJ)": 150.4, "r²SCAN-D4": 148.4, "LC-ωPBE-D3(BJ)": 167.6, "ωB97M-V in C-PCM": 156.9}, "energy_without_thermal_terms_by_ωB97M-V_kJ_per_mol": 97.0, "centre": "Ge2", "centre's_charge": 0.66, "centre's_neighbours": [{"atoms": "Ge2–Ge3", "group": "GeH₃, which leaves", "length_ang": 3.562, "bond_order": 0.08, "charge": -0.31}, {"atoms": "Ge2–Ge1", "group": "GeH₃", "length_ang": 2.433, "bond_order": 0.97, "charge": 0.28, "angle_from_the_leaving_atom": 82}, {"atoms": "Ge2–F4", "group": "F", "length_ang": 1.898, "bond_order": 0.47, "charge": -0.61, "hydrogen_bonds_accepted": 1, "angle_from_the_leaving_atom": 162}, {"atoms": "Ge2–H13", "group": "H", "length_ang": 1.536, "bond_order": 0.94, "charge": -0.08, "angle_from_the_leaving_atom": 98}, {"atoms": "Ge2–H14", "group": "H", "length_ang": 1.53, "bond_order": 0.94, "charge": -0.09, "angle_from_the_leaving_atom": 67}]}, {"point": "held point 2", "what": "No lower saddle was found for this part, in which Ge2–F5 forms. In its place this is the structure relaxed with Ge2–F5 held apart, from which DFT falls to the bonded side when it's let go.", "force_left_on_that_bond_eV_per_ang": 0.09, "free_energy_at_25_C_kJ_per_mol": {"ωB97M-V": 149.8, "PBE0-D3(BJ)": 155.5, "r²SCAN-D4": 150.1, "LC-ωPBE-D3(BJ)": 165.1, "ωB97M-V in C-PCM": 161.4}, "energy_without_thermal_terms_by_ωB97M-V_kJ_per_mol": 112.0, "note": "By ωB97M-V, with the thermal terms, it lies under a neighbouring minimum, and so is no barrier from that side.", "centre": "Ge2", "centre's_charge": 0.73, "centre's_neighbours": [{"atoms": "Ge2–Ge3", "group": "GeH₃, which leaves", "length_ang": 5.826, "bond_order": 0, "charge": -0.38}, {"atoms": "Ge2–Ge1", "group": "GeH₃", "length_ang": 2.437, "bond_order": 0.97, "charge": 0.27, "angle_from_the_leaving_atom": 38}, {"atoms": "Ge2–F4", "group": "F", "length_ang": 1.84, "bond_order": 0.55, "charge": -0.59, "hydrogen_bonds_accepted": 1, "angle_from_the_leaving_atom": 132}, {"atoms": "Ge2–F5", "group": "F", "length_ang": 3.367, "bond_order": 0, "charge": -0.61, "hydrogen_bonds_accepted": 2, "angle_from_the_leaving_atom": 49}, {"atoms": "Ge2–H13", "group": "H", "length_ang": 1.534, "bond_order": 0.94, "charge": -0.09, "angle_from_the_leaving_atom": 86}, {"atoms": "Ge2–H14", "group": "H", "length_ang": 1.539, "bond_order": 0.95, "charge": -0.08, "angle_from_the_leaving_atom": 119}]}, {"point": "intermediate 2", "what": "an intermediate with the bond broken and a new group on the centre", "molecules": "Ge₂H₅F₂⁻ + GeH₃⁻ + NH₄⁺ + H₃O⁺ + 2 H₂O", "free_energy_at_25_C_kJ_per_mol": {"ωB97M-V": 151.2, "PBE0-D3(BJ)": 158.3, "r²SCAN-D4": 146.4, "LC-ωPBE-D3(BJ)": 166.8, "ωB97M-V in C-PCM": 164.6}, "energy_without_thermal_terms_by_ωB97M-V_kJ_per_mol": 96.0, "centre": "Ge2", "centre's_charge": 0.72, "centre's_neighbours": [{"atoms": "Ge2–Ge3", "group": "GeH₃, which leaves", "length_ang": 5.831, "bond_order": 0, "charge": -0.32}, {"atoms": "Ge2–Ge1", "group": "GeH₃", "length_ang": 2.436, "bond_order": 0.97, "charge": 0.26, "angle_from_the_leaving_atom": 53}, {"atoms": "Ge2–F4", "group": "F", "length_ang": 1.93, "bond_order": 0.43, "charge": -0.65, "hydrogen_bonds_accepted": 1, "angle_from_the_leaving_atom": 137}, {"atoms": "Ge2–F5", "group": "F", "length_ang": 2.215, "bond_order": 0.23, "charge": -0.63, "hydrogen_bonds_accepted": 2, "angle_from_the_leaving_atom": 43}, {"atoms": "Ge2–H13", "group": "H", "length_ang": 1.532, "bond_order": 0.94, "charge": -0.1, "angle_from_the_leaving_atom": 85}, {"atoms": "Ge2–H14", "group": "H", "length_ang": 1.534, "bond_order": 0.94, "charge": -0.09, "angle_from_the_leaving_atom": 123}]}, {"point": "saddle 1", "what": "Between the two ends of its descents, H23 moves from O7 to Ge3.", "unstable_mode_per_cm": "613i", "that_mode_mostly_changes": ["Ge3–H23", "O7–H23"], "free_energy_at_25_C_kJ_per_mol": {"ωB97M-V": 148.8, "PBE0-D3(BJ)": 152.7, "r²SCAN-D4": 141.6, "LC-ωPBE-D3(BJ)": 162.2, "ωB97M-V in C-PCM": 158.9}, "energy_without_thermal_terms_by_ωB97M-V_kJ_per_mol": 105.6, "note": "By ωB97M-V, with the thermal terms, it lies under a neighbouring minimum, and so is no barrier from that side.", "centre": "Ge2", "centre's_charge": 0.76, "centre's_neighbours": [{"atoms": "Ge2–Ge3", "group": "GeH₃, which leaves", "length_ang": 6.516, "bond_order": 0, "charge": -0.22}, {"atoms": "Ge2–Ge1", "group": "GeH₃", "length_ang": 2.431, "bond_order": 0.97, "charge": 0.26, "angle_from_the_leaving_atom": 80}, {"atoms": "Ge2–F4", "group": "F", "length_ang": 1.893, "bond_order": 0.46, "charge": -0.68, "hydrogen_bonds_accepted": 0, "angle_from_the_leaving_atom": 175}, {"atoms": "Ge2–F5", "group": "F", "length_ang": 2.24, "bond_order": 0.21, "charge": -0.64, "hydrogen_bonds_accepted": 2, "angle_from_the_leaving_atom": 7}, {"atoms": "Ge2–H13", "group": "H", "length_ang": 1.535, "bond_order": 0.94, "charge": -0.11, "angle_from_the_leaving_atom": 89}, {"atoms": "Ge2–H14", "group": "H", "length_ang": 1.536, "bond_order": 0.94, "charge": -0.11, "angle_from_the_leaving_atom": 83}], "other_changing_bonds": [{"atoms": "Ge3–H23", "length_ang": 1.957, "bond_order": 0.43}, {"atoms": "O7–H23", "length_ang": 1.153, "bond_order": 0.48}], "other_imaginary_modes_counted_as_real_per_cm": ["12i"]}, {"point": "the products' complex", "molecules": "Ge₂H₅F₂⁻ + GeH₄ + NH₄⁺ + 3 H₂O", "free_energy_at_25_C_kJ_per_mol": {"ωB97M-V": 29.4, "PBE0-D3(BJ)": 50.0, "r²SCAN-D4": 39.5, "LC-ωPBE-D3(BJ)": 34.4, "ωB97M-V in C-PCM": 47.4}, "energy_without_thermal_terms_by_ωB97M-V_kJ_per_mol": -17.4, "centre": "Ge2", "centre's_charge": 0.74, "centre's_neighbours": [{"atoms": "Ge2–Ge3", "group": "GeH₄, which leaves", "length_ang": 4.788, "bond_order": 0, "charge": 0.38}, {"atoms": "Ge2–Ge1", "group": "GeH₃", "length_ang": 2.434, "bond_order": 0.97, "charge": 0.24}, {"atoms": "Ge2–F4", "group": "F", "length_ang": 2.112, "bond_order": 0.29, "charge": -0.65, "hydrogen_bonds_accepted": 2}, {"atoms": "Ge2–F5", "group": "F", "length_ang": 1.957, "bond_order": 0.4, "charge": -0.65, "hydrogen_bonds_accepted": 1}, {"atoms": "Ge2–H13", "group": "H", "length_ang": 1.535, "bond_order": 0.94, "charge": -0.1}, {"atoms": "Ge2–H14", "group": "H", "length_ang": 1.535, "bond_order": 0.94, "charge": -0.11}]}], "barrier": {"at_25_C_kJ_per_mol": {"ωB97M-V": 151.2, "PBE0-D3(BJ)": 158.3, "r²SCAN-D4": 151.4, "LC-ωPBE-D3(BJ)": 167.6, "ωB97M-V in C-PCM": 164.6}, "range_over_the_methods_kJ_per_mol": 16.4, "that_range_as_percent_of_ωB97M-V's_barrier": 11, "by_ωB97M-V_it_runs": "from the separate reactants to intermediate 2", "its_parts_by_ωB97M-V_kJ_per_mol": {"energy_in_a_vacuum": 137.9, "the_continuum": -41.9, "zero_point_energy": 4.5, "thermal_enthalpy": 2.1, "minus_T_times_entropy": 48.6}, "the_same_rise_by_the_structures'_B3LYP-D4_kJ_per_mol": 162.3}, "rates": [{"celsius": 25, "barrier_by_ωB97M-V_kJ_per_mol": 151.2, "log10_of_the_rate_per_second_with_1_mol_per_L_of_etchant_with_its_parts_together": {"ωB97M-V": -13.7, "PBE0-D3(BJ)": -14.9, "r²SCAN-D4": -13.7, "LC-ωPBE-D3(BJ)": -16.6, "ωB97M-V in C-PCM": -16.0}}, {"celsius": 80, "barrier_by_ωB97M-V_kJ_per_mol": 160.7, "log10_of_the_rate_per_second_with_1_mol_per_L_of_etchant_with_its_parts_together": {"ωB97M-V": -10.9, "PBE0-D3(BJ)": -11.9, "r²SCAN-D4": -10.8, "LC-ωPBE-D3(BJ)": -13.3, "ωB97M-V in C-PCM": -12.9}}], "another_path": {"mechanism": "direct: no adduct of the new group was found to lie on the path", "points": ["the reactants' complex", "held point 1", "intermediate 1", {"point": "held point 3", "what": "No lower saddle was found for this part, in which Ge2–O8 forms. In its place this is the structure relaxed with Ge2–O8 held apart, from which DFT falls to the bonded side when it's let go.", "force_left_on_that_bond_eV_per_ang": 0.1, "free_energy_at_25_C_kJ_per_mol": {"ωB97M-V": 157.2, "PBE0-D3(BJ)": 163.4, "r²SCAN-D4": 162.1, "LC-ωPBE-D3(BJ)": 174.3, "ωB97M-V in C-PCM": 169.0}, "energy_without_thermal_terms_by_ωB97M-V_kJ_per_mol": 115.7, "centre": "Ge2", "centre's_charge": 0.73, "centre's_neighbours": [{"atoms": "Ge2–Ge3", "group": "GeH₃, which leaves", "length_ang": 5.185, "bond_order": 0, "charge": -0.36}, {"atoms": "Ge2–Ge1", "group": "GeH₃", "length_ang": 2.437, "bond_order": 0.97, "charge": 0.27, "angle_from_the_leaving_atom": 51}, {"atoms": "Ge2–F4", "group": "F", "length_ang": 1.838, "bond_order": 0.55, "charge": -0.59, "hydrogen_bonds_accepted": 1, "angle_from_the_leaving_atom": 85}, {"atoms": "Ge2–O8", "group": "OH₂", "length_ang": 3.457, "bond_order": 0, "charge": -0.82, "hydrogen_bonds_accepted": 0, "angle_from_the_leaving_atom": 98}, {"atoms": "Ge2–H13", "group": "H", "length_ang": 1.536, "bond_order": 0.94, "charge": -0.09, "angle_from_the_leaving_atom": 76}, {"atoms": "Ge2–H14", "group": "H", "length_ang": 1.538, "bond_order": 0.95, "charge": -0.08, "angle_from_the_leaving_atom": 168}]}, {"point": "intermediate 3", "what": "an intermediate with the bond broken and a new group on the centre", "molecules": "Ge₂H₇OF + GeH₃⁻ + HF + NH₄⁺ + 2 H₂O", "free_energy_at_25_C_kJ_per_mol": {"ωB97M-V": 152.3, "PBE0-D3(BJ)": 159.1, "r²SCAN-D4": 156.0, "LC-ωPBE-D3(BJ)": 171.2, "ωB97M-V in C-PCM": 158.9}, "energy_without_thermal_terms_by_ωB97M-V_kJ_per_mol": 101.6, "centre": "Ge2", "centre's_charge": 0.71, "centre's_neighbours": [{"atoms": "Ge2–Ge3", "group": "GeH₃, which leaves", "length_ang": 5.227, "bond_order": 0, "charge": -0.36}, {"atoms": "Ge2–Ge1", "group": "GeH₃", "length_ang": 2.432, "bond_order": 0.97, "charge": 0.27, "angle_from_the_leaving_atom": 50}, {"atoms": "Ge2–F4", "group": "F", "length_ang": 1.897, "bond_order": 0.47, "charge": -0.63, "hydrogen_bonds_accepted": 1, "angle_from_the_leaving_atom": 83}, {"atoms": "Ge2–O8", "group": "OH₂", "length_ang": 2.463, "bond_order": 0.18, "charge": -0.75, "hydrogen_bonds_accepted": 0, "angle_from_the_leaving_atom": 100}, {"atoms": "Ge2–H13", "group": "H", "length_ang": 1.532, "bond_order": 0.94, "charge": -0.1, "angle_from_the_leaving_atom": 76}, {"atoms": "Ge2–H14", "group": "H", "length_ang": 1.533, "bond_order": 0.95, "charge": -0.09, "angle_from_the_leaving_atom": 169}]}, {"point": "saddle 2", "what": "Between the two ends of its descents, H18 moves from F5 to O9 and H27 moves from O9 to Ge3.", "unstable_mode_per_cm": "1114i", "that_mode_mostly_changes": ["O9–H27", "Ge3–H27", "F5–H18"], "free_energy_at_25_C_kJ_per_mol": {"ωB97M-V": 160.7, "PBE0-D3(BJ)": 161.6, "r²SCAN-D4": 151.4, "LC-ωPBE-D3(BJ)": 170.2, "ωB97M-V in C-PCM": 164.9}, "energy_without_thermal_terms_by_ωB97M-V_kJ_per_mol": 121.4, "centre": "Ge2", "centre's_charge": 0.7, "centre's_neighbours": [{"atoms": "Ge2–Ge3", "group": "GeH₃, which leaves", "length_ang": 5.359, "bond_order": 0, "charge": -0.17}, {"atoms": "Ge2–Ge1", "group": "GeH₃", "length_ang": 2.43, "bond_order": 0.97, "charge": 0.27, "angle_from_the_leaving_atom": 47}, {"atoms": "Ge2–F4", "group": "F", "length_ang": 1.909, "bond_order": 0.45, "charge": -0.63, "hydrogen_bonds_accepted": 1, "angle_from_the_leaving_atom": 84}, {"atoms": "Ge2–O8", "group": "OH₂", "length_ang": 2.405, "bond_order": 0.21, "charge": -0.75, "hydrogen_bonds_accepted": 0, "angle_from_the_leaving_atom": 98}, {"atoms": "Ge2–H13", "group": "H", "length_ang": 1.532, "bond_order": 0.94, "charge": -0.1, "angle_from_the_leaving_atom": 78}, {"atoms": "Ge2–H14", "group": "H", "length_ang": 1.533, "bond_order": 0.95, "charge": -0.09, "angle_from_the_leaving_atom": 167}], "other_changing_bonds": [{"atoms": "Ge3–H27", "length_ang": 1.914, "bond_order": 0.48}, {"atoms": "F5–H18", "length_ang": 1.21, "bond_order": 0.35}, {"atoms": "O9–H18", "length_ang": 1.148, "bond_order": 0.49}, {"atoms": "O9–H27", "length_ang": 1.193, "bond_order": 0.44}], "other_imaginary_modes_counted_as_real_per_cm": ["5i"]}, "the products' complex"], "barrier_at_25_C_kJ_per_mol": {"ωB97M-V": 160.7, "PBE0-D3(BJ)": 163.4, "r²SCAN-D4": 162.1, "LC-ωPBE-D3(BJ)": 174.3, "ωB97M-V in C-PCM": 169.0}}, "net_reaction": {"about": "That bond's reaction with the neutral reagent, between separate molecules in the continuum with no explicit water, each at 1 mol/L but for water, which is pure. Against eight measured equilibria, ωB97M-V's net reactions are 28 kJ/mol (109%) too favourable for the four in which HF replaces a borate's OH, and 6 (47%) off on average for the rest. Against the NBS tables (Wagman et al., J. Phys. Chem. Ref. Data 11, Suppl. 2, 1982), ωB97M-V in SMD hydrates a lone HF 14 kJ/mol (43%) too weakly, and a water 4 kJ/mol (16%) too strongly, which by itself makes the side with HF too high.", "smiles": "F + [GeH3][GeH2][GeH3] >> [F][GeH2][GeH3] + [GeH4]", "free_energy_at_25_C_kJ_per_mol": {"ωB97M-V": -25.9, "PBE0-D3(BJ)": -11.1, "r²SCAN-D4": -23.6, "LC-ωPBE-D3(BJ)": -20.6, "CCSD(T)": -14.6, "ωB97M-V in C-PCM": -20.6}, "energy_without_thermal_terms_by_ωB97M-V_kJ_per_mol": -13.9}, "other_saddles_or_held_points": {"about": "These are the structures' own B3LYP-D4 energies, with no thermal terms, above the reactants' complex. None is on the paths above.", "list": [{"between": ["the reactants' complex", "intermediate 3"], "is_a_saddle": true, "energy_kJ_per_mol": 147.7, "changing_bonds_ang": ["Ge–F 1.84", "Ge–O 3.43", "F–H 1.02", "O–H 1.41"]}, {"between": ["the products' complex", "intermediate 1"], "is_a_saddle": false, "energy_kJ_per_mol": 149.6, "changing_bonds_ang": ["Ge–F 3.37"]}]}, "starts_in_the_search": 9830, "series": ["Ge–GeH₃, with H or GeH₃ on the centre, in which what changes is the number of GeH₃ groups on the centre", "Ge(GeH₃)–GeH₃, with H or OH on the centre, in which what changes is the number of OH groups on the centre", "Ge(GeH₃)–GeH₃, with H or F on the centre, in which what changes is the number of F groups on the centre", "MH₂ with two M′H₃ groups, one of which leaves, in which what changes is the elements M and M′", "GeH₂(GeH₃)–GeH₃ with each etchant"], "structures_ang": {"the separate cluster": ["Ge 0.078 -1.775 1.013", "Ge -0.942 0.286 0.205", "Ge 0.616 1.564 -1.163", "H 1.325 -1.458 1.865", "H -0.905 -2.591 1.881", "H 0.518 -2.656 -0.175", "H -2.202 -0.053 -0.624", "H -1.400 1.145 1.406", "H -0.028 2.865 -1.689", "H 1.074 0.728 -2.376", "H 1.867 1.945 -0.344"], "the reactants' complex": ["Ge -2.800 -0.623 0.076", "Ge -1.351 1.315 -0.199", "Ge -1.207 2.608 1.860", "F 2.887 -0.219 -1.120", "F 1.765 0.332 -3.060", "N 0.963 -2.063 -0.400", "O 0.574 -0.897 2.162", "O 2.374 0.961 1.226", "O -0.402 -1.353 -2.830", "H -4.166 -0.189 0.651", "H -3.057 -1.327 -1.275", "H -2.180 -1.652 1.042", "H 0.055 0.873 -0.641", "H -1.926 2.213 -1.320", "H -2.564 3.276 2.168", "H -0.138 3.716 1.760", "H -0.846 1.700 3.054", "H 2.295 0.101 -2.168", "H 0.617 -1.721 0.523", "H 0.269 -1.905 -1.157", "H 1.811 -1.508 -0.644", "H 1.194 -3.059 -0.339", "H 1.203 -0.175 1.913", "H -0.267 -0.447 2.334", "H 3.209 0.994 1.717", "H 2.607 0.573 0.347", "H -1.215 -0.846 -2.686", "H 0.294 -0.680 -2.993"], "held point 1": ["Ge 1.081 0.375 1.832", "Ge 0.523 2.582 0.955", "Ge -2.974 0.049 1.782", "F 2.128 3.248 0.352", "F 1.654 -2.451 -1.725", "N -0.881 -2.740 -0.562", "O 1.102 -0.187 -2.217", "O 3.127 1.384 -1.393", "O -1.451 -0.050 -1.207", "H 0.852 -0.707 0.772", "H 0.226 0.093 3.078", "H 2.570 0.407 2.228", "H 0.119 3.642 1.995", "H -0.336 2.668 -0.315", "H -2.627 -1.361 2.459", "H -2.927 0.866 3.156", "H -4.560 -0.174 1.812", "H -1.213 -1.787 -0.841", "H 2.863 2.125 -0.808", "H 0.085 -2.857 -0.925", "H -0.879 -2.812 0.462", "H -1.496 -3.462 -0.952", "H 0.240 0.010 -1.777", "H 1.437 -1.440 -1.940", "H 3.545 1.804 -2.160", "H 1.788 0.443 -1.867", "H -1.868 0.177 -0.325", "H -2.129 0.154 -1.869"], "intermediate 1": ["Ge -2.447 -0.620 -0.176", "Ge -1.439 0.717 1.590", "Ge 0.070 -2.407 2.396", "F -1.712 2.456 0.880", "F -0.186 1.689 -2.871", "N 0.689 -0.903 -2.443", "O 2.380 1.737 0.177", "O 2.044 -0.993 0.030", "O 0.235 2.913 -0.889", "H -2.677 0.259 -1.419", "H -1.528 -1.798 -0.538", "H -3.797 -1.166 0.325", "H -2.217 0.909 2.900", "H 0.082 0.818 1.727", "H -1.011 -3.578 2.253", "H 0.171 -2.521 3.990", "H -1.088 -1.258 2.475", "H -0.012 2.249 -1.969", "H -0.120 -1.533 -2.413", "H 1.312 -1.194 -3.203", "H 0.358 0.071 -2.615", "H 1.198 -0.955 -1.528", "H 2.262 0.756 0.192", "H 2.504 1.991 1.105", "H 2.889 -1.468 -0.013", "H 1.523 -1.459 0.743", "H 1.029 2.486 -0.452", "H -0.514 2.804 -0.253"], "held point 2": ["Ge -0.491 -1.667 -0.478", "Ge 1.207 -0.878 -2.037", "Ge -2.150 0.938 2.365", "F 2.304 -2.344 -2.216", "F 0.136 2.210 -1.229", "N -2.539 1.852 -1.326", "O 0.773 1.678 0.968", "O 2.615 -0.178 1.509", "O 3.153 -2.656 0.413", "H 0.048 -1.645 0.958", "H -1.753 -0.800 -0.585", "H -0.827 -3.113 -0.888", "H 2.216 0.181 -1.575", "H 0.748 -0.643 -3.487", "H -3.344 1.164 1.308", "H -2.948 1.608 3.579", "H -2.593 -0.558 2.713", "H 1.428 0.930 1.081", "H -2.786 1.078 -1.952", "H -2.838 1.613 -0.363", "H -1.499 2.000 -1.334", "H -3.022 2.703 -1.633", "H -0.069 1.425 1.467", "H 0.469 1.924 -0.186", "H 2.772 -1.052 1.074", "H 3.487 0.240 1.559", "H 2.583 -3.320 0.830", "H 2.919 -2.689 -0.536"], "intermediate 2": ["Ge -0.693 -1.735 -0.195", "Ge 1.001 -1.126 -1.835", "Ge -1.507 2.411 2.062", "F 1.853 -2.858 -1.838", "F 0.198 0.937 -1.788", "N -2.412 1.434 -1.519", "O 1.129 1.686 0.412", "O 2.061 -0.358 1.696", "O 3.116 -2.622 0.550", "H -1.110 -0.527 0.661", "H -1.941 -2.263 -0.935", "H -0.158 -2.853 0.720", "H 2.300 -0.409 -1.456", "H 0.641 -1.134 -3.327", "H -1.987 1.472 3.254", "H -2.848 2.251 1.200", "H -1.928 3.788 2.740", "H 1.509 0.848 0.863", "H -2.961 0.586 -1.698", "H -2.561 1.734 -0.541", "H -1.386 1.235 -1.668", "H -2.726 2.177 -2.153", "H 0.293 1.977 0.990", "H 0.756 1.412 -0.502", "H 2.415 -1.164 1.237", "H 1.341 -0.684 2.258", "H 2.920 -3.380 1.121", "H 2.688 -2.833 -0.311"], "saddle 1": ["Ge 1.652 -1.825 -1.717", "Ge 2.172 0.344 -2.682", "Ge -1.698 2.134 2.246", "F 3.187 -0.268 -4.159", "F 0.983 1.172 -0.974", "N -1.603 0.450 -1.139", "O 1.054 0.896 1.501", "O 0.578 -1.702 1.982", "O -2.037 -1.300 1.039", "H 2.084 -2.963 -2.665", "H 2.403 -2.000 -0.380", "H 0.142 -1.955 -1.446", "H 3.295 1.203 -2.085", "H 1.119 1.080 -3.525", "H -2.517 2.794 1.062", "H -1.975 3.225 3.356", "H -2.798 1.078 2.694", "H 0.934 -0.078 1.695", "H -1.806 0.001 -2.038", "H -1.775 -0.227 -0.358", "H -0.599 0.761 -1.117", "H -2.217 1.263 -1.022", "H 0.062 1.391 1.819", "H 1.082 0.994 0.482", "H 0.691 -1.994 2.901", "H 1.142 -2.289 1.451", "H -2.413 -0.683 1.691", "H -1.141 -1.502 1.388"], "the products' complex": ["Ge -0.203 1.124 1.341", "Ge -1.585 1.514 -0.624", "Ge -0.968 -2.916 1.084", "F 0.172 1.500 -1.795", "F -3.273 1.553 0.365", "N 1.276 -0.952 -1.783", "O 2.467 2.451 -0.846", "O 3.604 -0.023 -0.480", "O -3.960 -0.485 1.957", "H -1.071 0.793 2.571", "H 0.627 2.386 1.655", "H 0.770 -0.043 1.092", "H -1.812 2.937 -1.154", "H -2.061 0.347 -1.500", "H -1.747 -4.240 0.977", "H -1.291 -2.234 2.424", "H 0.543 -3.200 1.005", "H -1.368 -1.987 -0.075", "H 0.776 -0.031 -1.866", "H 0.716 -1.596 -1.216", "H 1.427 -1.362 -2.710", "H 2.195 -0.771 -1.316", "H 1.590 2.157 -1.200", "H 3.290 0.912 -0.583", "H 2.261 2.840 0.018", "H 4.434 -0.069 -0.977", "H -3.125 -0.867 2.263", "H -3.688 0.263 1.374"], "held point 3": ["Ge -0.066 -2.389 0.926", "Ge 1.731 -0.794 1.330", "Ge -2.963 0.027 -0.714", "F 1.123 0.221 2.737", "F 1.371 -0.964 -2.730", "N -0.957 1.931 1.864", "O 0.490 2.921 -0.324", "O 3.061 -2.633 -1.277", "O -0.117 0.872 -2.143", "H 0.324 -3.743 1.546", "H -1.337 -1.855 1.607", "H -0.298 -2.550 -0.582", "H 1.984 0.279 0.259", "H 3.046 -1.348 1.905", "H -4.346 0.705 -1.144", "H -3.558 -1.446 -0.565", "H -3.130 0.388 0.842", "H 0.746 -0.214 -2.469", "H -1.746 1.373 1.495", "H -0.302 1.307 2.367", "H -0.440 2.369 1.061", "H -1.313 2.652 2.499", "H 1.436 2.899 -0.112", "H 0.363 2.208 -0.991", "H 2.472 -1.999 -1.732", "H 3.802 -2.093 -0.964", "H -0.993 0.559 -1.723", "H -0.382 1.314 -2.967"], "intermediate 3": ["Ge -0.036 -2.363 0.898", "Ge 1.821 -0.831 1.238", "Ge -2.948 0.076 -0.700", "F 1.142 0.137 2.722", "F 1.330 -1.025 -2.790", "N -0.777 1.913 1.814", "O 0.597 2.862 -0.457", "O 2.855 -1.928 -0.710", "O -0.144 0.828 -2.254", "H 0.392 -3.768 1.367", "H -1.248 -1.900 1.726", "H -0.414 -2.424 -0.590", "H 2.013 0.377 0.315", "H 3.095 -1.339 1.924", "H -4.330 0.791 -1.067", "H -3.576 -1.380 -0.525", "H -3.034 0.439 0.861", "H 0.702 -0.260 -2.560", "H -1.603 1.387 1.486", "H -0.118 1.262 2.288", "H -0.289 2.334 0.986", "H -1.076 2.648 2.464", "H 1.545 2.776 -0.271", "H 0.408 2.160 -1.119", "H 2.809 -2.896 -0.673", "H 2.320 -1.674 -1.494", "H -1.012 0.542 -1.799", "H -0.424 1.257 -3.081"], "saddle 2": ["Ge -0.333 -1.114 2.052", "Ge 1.935 -0.702 1.284", "Ge -2.839 -0.288 -1.114", "F 2.119 -2.243 0.172", "F 1.042 0.688 -2.609", "N 0.538 -1.891 -2.066", "O 0.213 2.909 1.234", "O 1.787 1.257 2.671", "O -0.531 1.787 -1.238", "H -0.282 -1.655 3.494", "H -1.152 0.185 2.034", "H -1.001 -2.162 1.145", "H 2.215 0.316 0.173", "H 3.121 -1.024 2.201", "H -4.033 -0.163 -2.142", "H -2.413 -1.781 -1.436", "H -3.666 -0.558 0.202", "H 0.248 1.279 -1.912", "H 0.728 -2.532 -2.842", "H 1.125 -2.143 -1.244", "H 0.753 -0.899 -2.347", "H -0.457 -1.955 -1.809", "H -0.037 2.483 0.382", "H -0.628 3.061 1.692", "H 2.659 1.678 2.740", "H 1.220 1.905 2.170", "H -1.437 1.015 -1.157", "H -0.892 2.545 -1.731"]}, "run_times": ["search by a learned potential (OrbMol-v2) plus a model of solvation (28 atoms): 695 s on 32 vCPUs (Intel Xeon).", "convergence of saddles, with the descents to their ends, by B3LYP-D4 in C-PCM water, in PySCF, 7 runs (28 atoms): 438 to 2,184 s each on 8 vCPUs (AMD EPYC, Intel Xeon).", "relaxation of the lowest candidates by B3LYP-D4 in C-PCM water, in PySCF, 6 runs (28 atoms): 76 to 1,237 s each on 8 vCPUs (AMD EPYC, Intel Xeon).", "vibrations by B3LYP-D4 in C-PCM water, in PySCF, 10 runs (28 atoms): 498 to 869 s each on 32 vCPUs (AMD EPYC, Intel Xeon).", "def2-TZVPD single points in PySCF, in four functionals in SMD water, and in ωB97M-V also in C-PCM and a vacuum, 19 runs (2 to 28 atoms): 11 to 1,439 s each on 4 vCPUs (AMD EPYC).", "search by a learned potential (OrbMol-v2) plus a model of solvation, 2 runs (11 to 17 atoms): 83 to 483 s each on 16 vCPUs (AMD EPYC).", "relaxation of the lowest candidates by B3LYP-D4 in C-PCM water, in PySCF, 5 runs (2 to 17 atoms): 12 to 150 s each on 4 vCPUs (AMD EPYC).", "vibrations by B3LYP-D4 in C-PCM water, in PySCF, 4 runs (2 to 11 atoms): 7 to 227 s each on 4 vCPUs (AMD EPYC).", "vibrations by B3LYP-D4 in C-PCM water, in PySCF (17 atoms): 161 s on 16 vCPUs (AMD EPYC).", "search by a learned potential (OrbMol-v2) plus a model of solvation, 3 runs (2 to 8 atoms): 11 to 151 s each on 4 vCPUs (AMD EPYC)."]}